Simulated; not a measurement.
{"formula": "Ti2CoGe2", "space_group": "C2/m", "property": "Bader charges", "method": {"name": "r²SCAN, with Bader's analysis of the density", "program": "our DFT code", "known_error": "In our tests on over 100 crystals, our DFT code's and VASP's mean charges of an element differed by 0.01 e in the median, and by about 0.3 e at most, in perchlorates, where our DFT code's match a calculation with all the electrons."}, "notes": ["Sites are numbered by element in the order of the structure's list, and are given only where an element's atoms differ by 0.05 e or more.", "A Bader charge is not an oxidation state: in a salt it's usually smaller, and in an alloy it also counts how the atoms share the space.", "Our own script averages the atoms' charges, and gives any maximum of the density on a bond between two like atoms of a non-metal or metalloid to those atoms.", "Electrons between the atoms, as in an electride, count as an atom's unless the density has a maximum there.", "The remaining notes are on the crystal's structure and ground state.", "r²SCAN puts the magnetic metals Cr, Fe and Co too low in energy beside many of their compounds, so one that has been made can seem unstable, most of all where that element is among its competing phases."], "structure": {"cell": {"a": 9.375, "b": 3.794, "c": 9.205, "beta": 116.26}, "sites": [["Ti", "4i", 0.0073, 0, 0.1731], ["Ti", "4i", 0.1806, 0, 0.6162], ["Co", "4i", 0.2859, 0, 0.1729], ["Ge", "4i", 0.3481, 0, 0.9456], ["Ge", "4i", 0.4591, 0, 0.616]], "relaxed_in": "r²SCAN", "starting_structure": "a guess, made by putting other elements into a structure that a learned potential had relaxed, and scaling its cell"}, "values": {"mean_charges_e": {"Ti": 1.35, "Co": -0.86, "Ge": -0.92}, "charges_of_unlike_sites_e": {"Ge1": -0.6, "Ge2": -1.25}, "mean_basin_volumes_Å3": {"Ti": 10.8, "Co": 14.4, "Ge": 18.7}}, "ground_state": {"method": "r²SCAN", "program": "our DFT code", "energy_above_hull_meV_per_atom": 72, "magnetic_order": "none"}, "run_times": {"this_property": ["Our DFT code, r²SCAN single point with Bader charges (10 atoms, 675 k-points): 21 s on 16 vCPUs (AMD EPYC)."]}}